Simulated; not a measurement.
{"formula": "AlSiCN", "space_group": "P3m1", "property": "pair of antisites", "of": {"defect": "Al and Si on each other's sites", "charge": 0}, "method": {"name": "r²SCAN supercell, relaxed in a fixed cell", "program": "dft", "known_error": "It wasn't checked against measurement; in our tests larger cells changed it by up to 0.52 eV, and may change it by more where the two atoms aren't neighbours or leave their sites."}, "notes": ["Two nearby atoms of unlike elements, from among Al and Si, were exchanged in a supercell of 96 atoms that repeats every 10.0 Å, and all atoms were relaxed in the fixed cell.", "Only the neutral defect was calculated, though in a crystal with a gap a charged one may cost less.", "The remaining notes are on the crystal's structure and ground state.", "The gap in r²SCAN is typically 20 to 30% too narrow, by our tests."], "values": {"energy_to_exchange_two_nearby_atoms_eV": 1.19}, "structure": {"cell": {"a": 3.091, "c": 5.022}, "sites": [["Al", "1a", 0, 0, 0], ["Si", "1b", "1/3", "2/3", 0.4894], ["C", "1a", 0, 0, 0.6011], ["N", "1b", "1/3", "2/3", 0.1293]], "relaxed_in": "r²SCAN", "starting_structure": "a calculated one from the Materials Project"}, "ground_state": {"method": "r²SCAN", "program": "dft", "energy_above_hull_meV_per_atom": 38, "magnetic_order": "none"}, "notes_on_the_results": {"notes": ["The cheapest pair is Al–Si (3.04 Å), whose exchange takes 1.19 eV.", "The mean distance to the atoms that were nearest to each site goes from 1.93 to 1.81 Å with Si on Al's site (1 C and 3 N) and from 1.85 to 1.95 Å with Al on Si's site (3 C and 1 N).", "The crystal's gap in r²SCAN is 3.88 eV, and the swap leaves no level deep in it, and no free electrons or holes.", "A learned potential (PET-OMat) gave DFT its first guesses, and found no other low minimum by pushing the atoms around this pair, leaving aside any in which it goes back. Also relaxed: Al–Si (3.12 Å), 0.04 eV higher."]}, "run_times": {"this_property": ["The learned potential PET-OMat, relaxations of a supercell with an antisite pair (96 atoms, 2 defect positions): 29 s on 16 vCPUs (AMD EPYC).", "r²SCAN relaxation in a fixed cell, 3 runs (96 atoms, 2×2×2 k-mesh): from 15 s (4 steps) to 19 s (6 steps) on 16 vCPUs (Intel Xeon), summing to 53 s.", "r²SCAN single point, 6 runs (96 atoms): from 33 s (2×2×2 k-mesh, spin-polarised) to 75 s (3×3×3 k-mesh) on 16 vCPUs (Intel Xeon), summing to 5.0 min.", "r²SCAN single point, 2 runs (4 atoms): 3 s (648 k-points) and 4 s (192 k-points) on 4 vCPUs (Intel Xeon 6975P-C).", "Together these used 1.7 vCPU-hours.", "Its runs, timed or not, include those on the perfect crystal."]}}